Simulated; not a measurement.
{"formula": "Mg2ZnS3", "space_group": "Cc", "property": "Seebeck coefficient against doping and temperature", "of": {"carriers": "holes"}, "method": {"name": "Boltzmann equation at a constant relaxation time, on r²SCAN's bands with spin–orbit coupling", "program": "The DFT code and BoltzTraP2 26.3.1"}, "notes": ["BoltzTraP2 interpolated the bands from 274 k-points that symmetry leaves distinct, and misses further points near the edges by about 2 meV.", "Each mass is that of one parabolic band with as many holes and the same conductivity or Seebeck coefficient.", "The values without an axis are for grains of all orientations side by side. In so low a symmetry the axes are the conductivity's principal ones, which are found anew at each doping and temperature.", "While one sign of carrier conducts, the coefficient depends on how the relaxation time changes with energy, and not on its length. The second set of values has scattering in proportion to the density of states, which in doped crystals missed measurements by more, nearly always falling short, and sometimes had the wrong sign.", "Doping only moves the Fermi level in the static crystal's bands, which is crude at 10²¹ per cm³. Phonon drag and polarons are left out, and whether the crystal can be so doped or so heated isn't calculated.", "The remaining notes are on the crystal's structure and ground state.", "The gap in r²SCAN is typically 20 to 30% too narrow, by our tests."], "caution": "Some of these results are doubtful; see the notes after them.", "structure": {"cell": {"a": 6.821, "b": 11.833, "c": 6.811, "beta": 109.32}, "sites": [["Mg", "4a", 0, 0.0836, 0], ["Mg", "4a", 0.001, 0.2529, 0.5003], ["Zn", "4a", 0.0017, 0.4187, 0.0016], ["S", "4a", 0.3662, 0.4156, 0.1202], ["S", "4a", 0.3795, 0.2439, 0.6211], ["S", "4a", 0.3816, 0.0777, 0.1346]], "relaxed_in": "r²SCAN", "starting_structure": "a calculated one from the Alexandria database"}, "values": {"net_doping_per_cm3": [1e+18, 1e+19, 1e+20, 1e+21], "seebeck_coefficient_microvolt_per_K": {"300 K": [652, 454, 265, 109], "600 K": [752, 554, 357, 170], "900 K": [796, 598, 400, 206]}, "seebeck_coefficient_with_scattering_by_density_of_states_microvolt_per_K": {"300 K": [557, 361, 185, 72], "600 K": [682, 484, 292, 125], "900 K": [741, 543, 347, 162]}, "seebeck_coefficient_by_axis_microvolt_per_K": {"best conducting": {"300 K": [639, 442, 255, 105], "600 K": [745, 546, 350, 167], "900 K": [792, 594, 396, 204]}, "second": {"300 K": [656, 459, 268, 108], "600 K": [751, 553, 366, 175], "900 K": [802, 603, 405, 208]}, "third": {"300 K": [666, 469, 278, 114], "600 K": [761, 563, 356, 168], "900 K": [796, 597, 399, 205]}}, "conductivity_over_relaxation_time_1e18_per_ohm_m_s": {"300 K": [0.019, 0.19, 1.9, 19], "600 K": [0.018, 0.18, 1.8, 18], "900 K": [0.017, 0.17, 1.7, 16]}, "conductivity_over_relaxation_time_by_axis_1e18_per_ohm_m_s": {"best conducting": {"300 K": [0.024, 0.24, 2.3, 22], "600 K": [0.021, 0.21, 2.1, 20], "900 K": [0.02, 0.2, 1.9, 19]}, "second": {"300 K": [0.017, 0.17, 1.7, 17], "600 K": [0.017, 0.17, 1.7, 17], "900 K": [0.016, 0.16, 1.6, 16]}, "third": {"300 K": [0.015, 0.15, 1.6, 17], "600 K": [0.017, 0.17, 1.7, 16], "900 K": [0.015, 0.15, 1.5, 15]}}, "fermi_level_below_the_valence_band_top_eV": {"300 K": [-0.12, -0.06, 0.01, 0.11], "600 K": [-0.31, -0.19, -0.07, 0.08], "900 K": [-0.52, -0.34, -0.16, 0.04]}, "conductivity_mass_in_electron_masses": {"300 K": [1.5, 1.5, 1.5, 1.5], "600 K": [1.5, 1.5, 1.6, 1.6], "900 K": [1.7, 1.7, 1.7, 1.7]}, "seebeck_mass_in_electron_masses": {"300 K": [3.4, 3.4, 3.6, 4.0], "600 K": [3.7, 3.7, 3.7, 3.7], "900 K": [3.5, 3.5, 3.5, 3.4]}, "highest_power_factor_over_relaxation_time_1e10_W_per_m_K2_s": {"300 K": 22, "600 K": 52, "900 K": 70}, "doping_at_that_power_factor_per_cm3": {"300 K": 8e+20, "600 K": 1e+21, "900 K": 1e+21}, "seebeck_coefficient_at_that_power_factor_microvolt_per_K": {"300 K": 120, "600 K": 170, "900 K": 206}, "gap_of_these_bands_eV": 3.58}, "ground_state": {"method": "r²SCAN", "program": "dft", "energy_above_hull_meV_per_atom": 31, "magnetic_order": "none"}, "notes_on_the_results": {"notes": ["The bands have a gap of 3.58 eV, against a gap of 3.60 eV without spin–orbit coupling.", "Within 0.3 eV of their top, the valence bands have maxima at Γ (one valley, shared by 2 bands) and at Γ (one valley, 0.08 eV lower).", "The highest power factor is sought among the dopings of 10¹⁷ to 10²¹ per cm³ that give the coefficient the carriers' own sign, and leave the Fermi level within 0.5 eV of the gap. At 600 and 900 K it is still rising at one of those limits."], "on_the_method": {"known_error": "In our only tests with gaps over 1 eV in r²SCAN, on three oxides and TiCoSb, whose gaps reach 2.2 eV, it fell short of all 14 measured coefficients, typically by a third."}}, "run_times": {"this_property": ["r²SCAN+SOC single point with band energies, 3 runs (12 atoms, 36 k-points): from 26 s (bands at 55 k-points) to 85 s (bands at 196 k-points) on 16 vCPUs (AMD EPYC), summing to 2.4 min.", "BoltzTraP2, band interpolation and Boltzmann transport (12 atoms, 20 bands, 274 irreducible k-points): 7 s on 4 vCPUs (Intel Xeon).", "BoltzTraP2, band interpolation and search for valleys (12 atoms, 20 bands, 274 irreducible k-points): 4 s on 4 vCPUs (Intel Xeon).", "Together these used 39 vCPU-minutes."]}}